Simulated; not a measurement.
{"material": "amorphous Si₀.₈Ge₀.₂O₁.₇₁N₀.₁₉ on 4H-SiC", "family": "amorphous insulators on GaN and silicon carbide", "design": {"channel": "4H-SiC", "host": "Si", "guest": "Ge", "share": 0.2, "nitrogen": 0.1}, "what": "one cell of amorphous Si₀.₈Ge₀.₂O₁.₇₁N₀.₁₉", "formula": "Ge8N8O68Si32", "method": "Quenched from the melt with the learned potential PET-MAD, which also gave the vibrations, and relaxed with its cell in r²SCAN (our DFT code). The gap with vibrations is from one snapshot, so its difference from the gap at rest is noisy. A gap is at Γ. It passes over one filled level for every 20 anions, and up to as many empty ones that are spread over fewer than ten atoms. The optical permittivity is from r²SCAN in VASP.", "check_against_measurements": {"summary": "Barriers for holes were compared with 18 photoemission values from three groups, mostly of simple oxides on GaN. A change of insulator within one group's values was 0.63 eV off, against 1.03 eV for predicting no change, but among the metal oxides alone it was hardly better than predicting no change. Barriers for electrons failed the same check (1.6 eV off, no better than no change), and oxynitrides, the interface's own dipole and the other properties are unchecked.", "properties": {"barrier for holes": {"bar": "missed, with an error in a change of 0.63 eV, where 0.5 was allowed and predicting no change gives 1.03", "least_change_taken_as_resolved": "0.65 eV"}}, "failed": {"barrier for electrons": "an error in a change of 1.63 eV, against a bar of 0.50 and 1.60 for predicting no change"}}, "known_limit": "Against 12 measured cases on GaN and SiC, ten of this method's conduction edges were within about 0.8 eV, as often high as low. MgO's was about 3 eV too low, and that of an oxide of Al and Ti 1.5 eV too high. So a change in the barrier for electrons between insulators was no better than predicting none.", "caveats": ["By our own rule, a cell is partly crystallised if its cations' strongest Bragg peak is over half a perfect crystal's. Glassy ones have 0.15 to 0.4 of it, and some lie between.", "The hybrid's gaps of these glasses can miss those of real films by about 2 eV either way. Silica's is 9.9 eV against a measured 8.9 (Afanas'ev and Stesmans, 2000), and MgO's barriers on GaN are 2.3 eV for holes and 0.1 for electrons, against a measured 1.2 and 2.8 (Supardan and colleagues, 2019)."], "quench_ps": 13.8, "partly_crystallised": false, "density_g_cm3": 2.571, "optical_permittivity_zz": 2.394, "gap_ev": {"r2scan": 3.645, "hse06": 4.692, "dielectric_dependent_pbe0": 7.08, "dielectric_dependent_pbe0_with_vibrations": 6.524}, "cations": {"Ge": {"anions_around": 3.75, "median_bond_angstrom": 1.759}, "Si": {"anions_around": 3.969, "median_bond_angstrom": 1.625}}, "largest_force_left_ev_angstrom": 0.061, "structure_from_learned_potential": {"lattice_angstrom": [[11.947, 0.0, 0.0], [0.0, 11.947, 0.0], [0.0, 0.0, 11.947]], "sites_fractional": [["O", 0.686, 0.9133, 0.9494], ["Si", 0.8164, 0.1889, 0.5297], ["O", 0.1829, 0.1452, 0.6373], ["Si", 0.0441, 0.0235, 0.1972], ["Si", 0.2052, 0.1202, 0.5074], ["O", 0.7143, 0.4511, 0.181], ["O", 0.7446, 0.6951, 0.8901], ["Si", 0.4473, 0.2529, 0.104], ["Ge", 0.5686, 0.4633, 0.2001], ["O", 0.6695, 0.291, 0.8249], ["O", 0.0389, 0.5793, 0.3781], ["O", 0.8851, 0.5077, 0.5451], ["N", 0.4665, 0.5334, 0.0998], ["O", 0.6244, 0.7472, 0.0723], ["Si", 0.6059, 0.205, 0.9053], ["N", 0.4402, 0.639, 0.0917], ["O", 0.8023, 0.8612, 0.265], ["Si", 0.6053, 0.2397, 0.3081], ["O", 0.996, 0.9007, 0.1633], ["O", 0.2253, 0.2057, 0.9632], ["O", 0.3337, 0.3294, 0.1063], ["Si", 0.3428, 0.5004, 0.5584], ["O", 0.3139, 0.6313, 0.5229], ["Si", 0.2601, 0.7155, 0.4315], ["O", 0.1818, 0.2259, 0.4297], ["O", 0.8161, 0.0025, 0.0976], ["Si", 0.5804, 0.4477, 0.4529], ["Ge", 0.1474, 0.5563, 0.2812], ["O", 0.0857, 0.0891, 0.0867], ["Si", 0.5789, 0.6717, 0.3739], ["O", 0.86, 0.2214, 0.4069], ["Ge", 0.673, 0.4361, 0.8395], ["Si", 0.4129, 0.4207, 0.7884], ["O", 0.9702, 0.896, 0.6337], ["N", 0.5687, 0.5374, 0.3396], ["Si", 0.6951, 0.0164, 0.0396], ["O", 0.3178, 0.4146, 0.8857], ["O", 0.4538, 0.4452, 0.5027], ["O", 0.128, 0.7681, 0.4399], ["O", 0.3421, 0.786, 0.9178], ["Si", 0.4542, 0.1638, 0.7332], ["O", 0.5366, 0.1529, 0.3862], ["Si", 0.5685, 0.0958, 0.506], ["O", 0.7967, 0.7549, 0.6551], ["Si", 0.9746, 0.9868, 0.5362], ["O", 0.5472, 0.118, 0.8203], ["Si", 0.7204, 0.787, 0.9854], ["Si", 0.843, 0.4259, 0.2042], ["O", 0.1128, 0.0097, 0.4989], ["O", 0.1191, 0.5913, 0.1416], ["O", 0.8393, 0.7245, 0.4392], ["N", 0.5286, 0.3096, 0.2086], ["Si", 0.5094, 0.7595, 0.1397], ["Si", 0.4026, 0.9622, 0.4167], ["O", 0.4193, 0.1178, 0.1177], ["O", 0.9458, 0.0968, 0.2551], ["O", 0.8819, 0.2961, 0.1953], ["O", 0.8085, 0.3032, 0.6009], ["O", 0.6995, 0.1193, 0.5315], ["Si", 0.2346, 0.8633, 0.8899], ["O", 0.7474, 0.8947, 0.487], ["O", 0.2387, 0.422, 0.5201], ["O", 0.0115, 0.6922, 0.7271], ["O", 0.9209, 0.823, 0.841], ["N", 0.3141, 0.85, 0.4208], ["O", 0.602, 0.0041, 0.1376], ["O", 0.9291, 0.489, 0.1196], ["O", 0.3565, 0.4989, 0.6921], ["O", 0.1499, 0.9905, 0.2794], ["Si", 0.9171, 0.7927, 0.7054], ["Si", 0.8508, 0.1928, 0.2756], ["Si", 0.7849, 0.4384, 0.6067], ["N", 0.7475, 0.466, 0.9645], ["O", 0.5308, 0.4786, 0.8241], ["O", 0.1293, 0.7779, 0.9135], ["O", 0.4292, 0.9891, 0.2887], ["O", 0.2591, 0.6453, 0.314], ["O", 0.6358, 0.3358, 0.3993], ["Ge", 0.3189, 0.6446, 0.9728], ["Si", 0.8634, 0.8859, 0.147], ["Si", 0.8378, 0.8529, 0.3932], ["Si", 0.7363, 0.7608, 0.5313], ["O", 0.1168, 0.419, 0.0071], ["O", 0.0309, 0.3772, 0.4568], ["O", 0.7709, 0.4809, 0.7344], ["O", 0.5118, 0.2662, 0.9838], ["O", 0.186, 0.4153, 0.3042], ["N", 0.6128, 0.7074, 0.499], ["O", 0.8625, 0.4641, 0.3326], ["O", 0.4942, 0.1462, 0.6063], ["O", 0.2207, 0.9105, 0.7605], ["O", 0.6664, 0.4736, 0.5519], ["O", 0.8346, 0.7863, 0.0618], ["Si", 0.9527, 0.4857, 0.4296], ["Ge", 0.2448, 0.3469, 0.9917], ["Ge", 0.1693, 0.9026, 0.3953], ["Si", 0.0167, 0.7237, 0.8632], ["O", 0.5171, 0.9685, 0.4893], ["O", 0.4382, 0.8721, 0.1132], ["O", 0.692, 0.1366, 0.9826], ["O", 0.9145, 0.1003, 0.5722], ["N", 0.9795, 0.61, 0.9464], ["O", 0.5372, 0.7531, 0.2746], ["O", 0.9492, 0.9287, 0.4155], ["Si", 0.1593, 0.0889, 0.9737], ["Ge", 0.8292, 0.5787, 0.932], ["O", 0.3171, 0.0601, 0.4662], ["O", 0.2336, 0.9728, 0.9737], ["Ge", 0.2097, 0.0581, 0.7527], ["Si", 0.0405, 0.524, 0.0512], ["Si", 0.1613, 0.3608, 0.428], ["Si", 0.4687, 0.9984, 0.1617], ["O", 0.7158, 0.1738, 0.2595], ["O", 0.4324, 0.2963, 0.7413], ["O", 0.1006, 0.0843, 0.8486], ["O", 0.3467, 0.0947, 0.7752]]}, "structure_after_r2scan": {"lattice_angstrom": [[11.643, 0.372, 0.266], [0.372, 12.005, 0.443], [0.266, 0.443, 12.417]], "sites_fractional": [["O", 0.6987, 0.8976, 0.9728], ["Si", 0.811, 0.184, 0.5274], ["O", 0.1749, 0.1383, 0.6317], ["Si", 0.0511, 0.0277, 0.1945], ["Si", 0.2026, 0.1176, 0.508], ["O", 0.7056, 0.454, 0.1705], ["O", 0.7419, 0.6742, 0.9566], ["Si", 0.4571, 0.2587, 0.1076], ["Ge", 0.5538, 0.4735, 0.198], ["O", 0.6688, 0.2869, 0.8138], ["O", 0.0327, 0.5871, 0.372], ["O", 0.8563, 0.5067, 0.5183], ["N", 0.5066, 0.5669, 0.0862], ["O", 0.6403, 0.7592, 0.1307], ["Si", 0.6122, 0.1993, 0.8994], ["N", 0.4366, 0.6687, 0.1052], ["O", 0.8154, 0.8772, 0.2719], ["Si", 0.5984, 0.2389, 0.312], ["O", 0.0175, 0.9018, 0.1723], ["O", 0.2414, 0.2031, 0.9717], ["O", 0.3434, 0.3434, 0.0916], ["Si", 0.3292, 0.4914, 0.5491], ["O", 0.3066, 0.6225, 0.5016], ["Si", 0.259, 0.7187, 0.415], ["O", 0.1839, 0.231, 0.4349], ["O", 0.835, 0.9977, 0.0892], ["Si", 0.5677, 0.4363, 0.4443], ["Ge", 0.1489, 0.5643, 0.2795], ["O", 0.0859, 0.0985, 0.0848], ["Si", 0.5777, 0.6657, 0.3757], ["O", 0.863, 0.2105, 0.4067], ["Ge", 0.6777, 0.4305, 0.826], ["Si", 0.4121, 0.4224, 0.775], ["O", 0.9658, 0.8832, 0.6287], ["N", 0.5642, 0.5364, 0.3396], ["Si", 0.7106, 0.01, 0.036], ["O", 0.3096, 0.4142, 0.8687], ["O", 0.4344, 0.4248, 0.486], ["O", 0.1254, 0.7806, 0.4282], ["O", 0.3347, 0.7852, 0.917], ["Si", 0.4531, 0.1653, 0.7374], ["O", 0.5267, 0.1594, 0.3991], ["Si", 0.562, 0.0915, 0.5124], ["O", 0.8, 0.7363, 0.6457], ["Si", 0.9711, 0.9831, 0.5386], ["O", 0.5432, 0.12, 0.8278], ["Si", 0.7336, 0.776, 0.0321], ["Si", 0.8347, 0.4309, 0.2003], ["O", 0.1107, 0.0115, 0.4968], ["O", 0.1068, 0.5834, 0.1458], ["O", 0.8589, 0.73, 0.4382], ["N", 0.526, 0.3107, 0.2106], ["Si", 0.5035, 0.7697, 0.1605], ["Si", 0.4122, 0.957, 0.4188], ["O", 0.4183, 0.1296, 0.135], ["O", 0.9426, 0.0943, 0.2494], ["O", 0.8829, 0.3022, 0.2072], ["O", 0.8018, 0.2973, 0.5888], ["O", 0.6955, 0.115, 0.5305], ["Si", 0.223, 0.8638, 0.8909], ["O", 0.7397, 0.887, 0.4861], ["O", 0.2174, 0.4217, 0.5286], ["O", 0.0241, 0.687, 0.7292], ["O", 0.8964, 0.8021, 0.8284], ["N", 0.3194, 0.8497, 0.4153], ["O", 0.6141, 0.0183, 0.1333], ["O", 0.9126, 0.4917, 0.0995], ["O", 0.3545, 0.4976, 0.6743], ["O", 0.1564, 0.0051, 0.2786], ["Si", 0.9136, 0.7764, 0.6994], ["Si", 0.8498, 0.1922, 0.281], ["Si", 0.7664, 0.4312, 0.5916], ["N", 0.7669, 0.4359, 0.9359], ["O", 0.5278, 0.4752, 0.8112], ["O", 0.1109, 0.7866, 0.9073], ["O", 0.4582, 0.9921, 0.2994], ["O", 0.2524, 0.6591, 0.3005], ["O", 0.6363, 0.3309, 0.3912], ["Ge", 0.3392, 0.6457, 0.9965], ["Si", 0.8831, 0.8855, 0.1555], ["Si", 0.8427, 0.8615, 0.3966], ["Si", 0.7441, 0.7489, 0.5248], ["O", 0.1204, 0.414, 0.0186], ["O", 0.0202, 0.3812, 0.4415], ["O", 0.7603, 0.4752, 0.7097], ["O", 0.529, 0.2582, 0.991], ["O", 0.2023, 0.4264, 0.3152], ["N", 0.6287, 0.6915, 0.4883], ["O", 0.8612, 0.4844, 0.3107], ["O", 0.4894, 0.1341, 0.6163], ["O", 0.2119, 0.9235, 0.7665], ["O", 0.6379, 0.4531, 0.5485], ["O", 0.8582, 0.7797, 0.0895], ["Si", 0.9399, 0.4944, 0.4124], ["Ge", 0.2531, 0.3456, 0.9846], ["Ge", 0.1739, 0.9149, 0.3933], ["Si", 0.0127, 0.7184, 0.8589], ["O", 0.5173, 0.9656, 0.4987], ["O", 0.4417, 0.8928, 0.1278], ["O", 0.7105, 0.1203, 0.9578], ["O", 0.9103, 0.0953, 0.5801], ["N", 0.9858, 0.6041, 0.9446], ["O", 0.5107, 0.755, 0.2947], ["O", 0.9437, 0.943, 0.4214], ["Si", 0.1617, 0.0977, 0.9727], ["Ge", 0.8353, 0.5539, 0.9559], ["O", 0.316, 0.0536, 0.4625], ["O", 0.219, 0.9699, 0.9692], ["Ge", 0.2026, 0.0695, 0.757], ["Si", 0.0449, 0.5245, 0.0516], ["Si", 0.1584, 0.3659, 0.4313], ["Si", 0.4804, 0.0091, 0.1713], ["O", 0.7154, 0.1692, 0.2691], ["O", 0.4366, 0.2991, 0.7324], ["O", 0.1008, 0.1163, 0.8547], ["O", 0.338, 0.1074, 0.78]]}, "run_times": ["r²SCAN and HSE06 on the channel's crystal in our DFT code (8 atoms): 8 s on 16 vCPUs (Intel Xeon).", "melt, quench and vibrations of the glass with PET-MAD, 6 runs (116 atoms): 2,434 to 2,591 s each on 4 vCPUs (AMD EPYC).", "r²SCAN relaxation of the glass in our DFT code, with no result: 590 s on 16 vCPUs (AMD EPYC).", "r²SCAN relaxation of the glass in our DFT code, 5 runs (116 atoms): 191 to 899 s each on 16 vCPUs (AMD EPYC).", "levels of the glass in our DFT code, once with HSE06 and twice with dielectric-dependent PBE0, 5 runs (116 atoms): 229 to 777 s each on 16 vCPUs (AMD EPYC, Intel Xeon).", "melt and quench of the insulator on the channel with PET-MAD, 10 runs (281 atoms): 717 to 2,177 s each on 16 vCPUs (AMD EPYC, Intel Xeon).", "r²SCAN relaxation of the stack in our DFT code, 10 runs (377 atoms): 164 to 499 s each on 16 vCPUs (AMD EPYC, Intel Xeon)."]}